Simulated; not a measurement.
{"formula": "Ca4AsPO", "space_group": "I4mm", "property": "point defect", "of": {"defect": "S on P's site"}, "method": {"name": "HSE06 supercell at one k-point, with the atoms held where r²SCAN left them after a search in PBEsol, and corrected for its size", "program": "VASP 6.6.1, with our DFT code for the band gap and the permittivities, and pydefect 0.10.1 for the correction"}, "notes": ["Charges from +1 to −1 were calculated, in a supercell of 49 atoms whose images lie 10.1 Å apart. There, at one mean-value k-point, away from Γ, VASP relaxed ten defect structures with PBEsol, and then, with r²SCAN, the best at each charge that the defect held. A relaxation stops, often at its first step in the second functional, once it is predicted to gain under 4 meV more in the first or 8 meV in the second, and that gain is counted. One that runs out of steps may have up to 50 meV left. The size correction (after Kumagai and Oba) uses a static permittivity of 21 to 24 by axis.", "Only the nearest neighbours are listed, so longer bonds may be left out.", "A shallow level's depth isn't the hybrid's own, since the model takes its mass and permittivity from the study in r²SCAN.", "The remaining notes are on the crystal's structure and ground state.", "The gap in r²SCAN is typically 20 to 30% too narrow, by our tests."], "caution": "Some of these results are doubtful; see the notes after them.", "structure": {"cell": {"a": 4.508, "c": 15.245}, "sites": [["Ca", "2a", 0, 0, 0], ["Ca", "2a", 0, 0, 0.3455], ["Ca", "4b", 0, 0.5, 0.1679], ["As", "2a", 0, 0, 0.8071], ["P", "2a", 0, 0, 0.5342], ["O", "2a", 0, 0, 0.164]], "relaxed_in": "r²SCAN", "starting_structure": "a calculated one from the Alexandria database"}, "values": {"host_band_gap_eV": 2.03, "stable_charges": [1, 0], "transition_levels": [{"charges": "+1/0", "above_valence_band_eV": 2.03, "below_conduction_band_eV": 0.0, "kind": "shallow donor"}]}, "ground_state": {"method": "r²SCAN", "program": "our DFT code", "energy_above_hull_meV_per_atom": 1, "magnetic_order": "none"}, "notes_on_the_results": {"notes": ["VASP then ran HSE06 on two of the defect's structures and on the perfect cell, with the atoms held. Those are the states that were stable in r²SCAN or might become so, and the hybrid hasn't tested any other charge. The valence-band top is the perfect cell's highest level, moved by r²SCAN's step from its k-point to the true top, and the gap of 2.0 eV is HSE06's by our DFT code.", "As the Fermi level rises through the gap, the defect's charge goes from +1 to 0. (+1/0) is shallow: no deeper state of its electron was found, and a hydrogen-like model with a calculated band mass of 0.32 free-electron masses binds it by under 0.01 eV. No negative state was found to be stable in the gap.", "Counting from the valence-band top, the study from r²SCAN's energies, in the same gap, has (+1/0) shallow, under 0.01 eV from the conduction-band bottom by a hydrogen-like model.", "At a charge of +1, it has 9 Ca at 2.87 to 3.40 Å, where P had 9 Ca at 2.88 to 3.23 Å.", "In HSE06 some of the charge is in a band at a charge of 0, so that state is left out.", "At a charge of −1 the extra electrons spread widely from each of the search's usual starting structures that settled in PBEsol, whose conduction band lies too low. So four distorted starting structures were relaxed again at a k-point where that band lies 0.49 eV higher. None gave a settled structure with those electrons localised in the gap. A DX centre isn't ruled out.", "These further numbers aren't settled. A state at a charge of 0 isn't counted, since some of the charge is in a band. If it is counted, then by HSE06's own states, at +1 and 0, (+1/0) lies 0.19 eV inside the conduction band. The energy of so spread an electron depends on the cell. At its one k-point, the perfect crystal's lowest empty level lies 0.44 eV above the conduction-band bottom, and the electron gains up to 0.12 eV by exchange with itself."], "on_the_method": {"known_error": "Twenty donors' levels were 0.13 eV from measured ones on average, but the eight deeper than 0.1 eV were 0.3 off and the worst 1.2."}}, "run_times": {"this_property": ["Our DFT code, r²SCAN single point (7 atoms, 75 k-points): 5 s on 4 vCPUs (Intel Xeon).", "Our DFT code, HSE06 single point with band energies (7 atoms, 75 k-points, bands at 1 k-point): 16 s on 16 vCPUs (AMD EPYC).", "Our DFT code, r²SCAN single point with band energies (7 atoms, 147 k-points, bands at 4 k-points): 6 s on 4 vCPUs (Intel Xeon).", "Our DFT code, r²SCAN DFPT Γ-point phonons, permittivity and Born charges with their ground state (7 atoms, 100 k-points, 600-point k-mesh for the density and further k-points of its own for the field's response): 45 s on 16 vCPUs (Intel Xeon).", "pydefect, finite-size charge corrections, 10 runs: 2 to 4 s each on 4 vCPUs, summing to 26 s.", "Its runs, timed or not, include those on the perfect crystal, and the semilocal search for the defect's structures."]}}